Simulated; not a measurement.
{"formula": "Zn3BeTe4", "space_group": "P-43m", "property": "point defect", "of": {"defect": "Zn on Be's site"}, "method": {"name": "DD-RSH-CAM supercell at one k-point, with the atoms held where r²SCAN+rVV10 left them after a search in PBEsol, and corrected for its size", "program": "VASP 6.6.1, with our DFT code for the band gap and the permittivities, and pydefect 0.10.1 for the correction"}, "notes": ["Charges from +2 to −2 were calculated, in a supercell of 48 atoms whose images lie 10.3 Å apart. There, at one mean-value k-point, away from Γ, VASP relaxed 14 defect structures with PBEsol, and then, with r²SCAN+rVV10, the best at each charge that the defect held. A relaxation stops, often at its first step in the second functional, once it is predicted to gain under 4 meV more in the first or 8 meV in the second, and that gain is counted. One that runs out of steps may have up to 50 meV left. The size correction (after Kumagai and Oba) uses a static permittivity of 9.8.", "An electron that might trap itself beside it wasn't sought. Only the nearest neighbours are listed, so longer bonds may be left out.", "The remaining notes are on the crystal's structure and ground state.", "The gap in r²SCAN+rVV10 is typically 20 to 30% too narrow, by our tests.", "With spin–orbit coupling a gap in r²SCAN+rVV10 is usually too narrow, so it needn't be nearer the real one than the gap without."], "structure": {"cell": {"a": 5.972}, "sites": [["Zn", "3c", 0, 0.5, 0.5], ["Be", "1a", 0, 0, 0], ["Te", "4e", 0.2393, 0.2393, 0.2393]], "relaxed_in": "r²SCAN+rVV10", "starting_structure": "a calculated one, made by putting other elements into a structure from the Materials Project or the Crystallography Open Database and relaxing it with the learned potential PET-OMat"}, "values": {"host_band_gap_eV": 3.15, "stable_charges": [0], "transition_levels": []}, "ground_state": {"method": "r²SCAN+rVV10", "program": "our DFT code", "energy_above_hull_meV_per_atom": 12, "magnetic_order": "none"}, "notes_on_the_results": {"notes": ["VASP then ran DD-RSH-CAM on one of the defect's structures and on the perfect cell, with the atoms held. Those are the states that were stable in r²SCAN or might become so, and the hybrid hasn't tested any other charge. The valence-band top is the perfect cell's highest level, moved by r²SCAN's step from its k-point to the true top, and the gap of 3.2 eV is DD-RSH-CAM's by our DFT code. These values leave out spin–orbit coupling, which narrows the ground state's gap by 0.28 eV. DD-RSH-CAM's share of exact exchange falls from 100% at short range to 13% at long range, which is the inverse of the crystal's electronic permittivity, and is half way between at 0.4 Å.", "The defect is neutral at every Fermi level, with no level found in the gap. No positive state was found to be stable in the gap. No negative state was found to be stable in the gap.", "Counting from the valence-band top, the study from r²SCAN+rVV10's energies, in HSE06's gap of 2.8 eV, has no level in the gap.", "At a charge of 0, it has 4 Te at 2.63 Å, where Be had 4 Te at 2.48 Å."], "on_the_method": {"known_error": "This sort of defect wasn't checked systematically, but donors' levels deeper than 0.1 eV were 0.4 eV from measured ones on average, and anion vacancies' 0.2 eV."}}, "run_times": {"this_property": ["Our DFT code, r²SCAN DFPT permittivity and Born charges with their ground state (8 atoms, 5×5×5 k-mesh, further k-points of its own for the field's response): 41 s on 4 vCPUs (Intel Xeon 6975P-C).", "Our DFT code, RPA@r²SCAN dielectric matrix at one q-point with its ground state (8 atoms, 4 k-points, 889 empty bands, 150 eV screening cutoff): 7 s on 16 vCPUs (AMD EPYC).", "Our DFT code, DD-RSH-CAM single point (8 atoms, 54 k-points): 14 s on 16 vCPUs (AMD EPYC).", "Our DFT code, r²SCAN single point, 2 runs (8 atoms): 6 s (54 k-points) and 8 s (256 k-points) on 4 vCPUs (AMD EPYC).", "Our DFT code, r²SCAN single point with band energies, 2 runs (8 atoms, 54 k-points): 5 s (bands at 4 k-points) and 8 s (bands at 19 k-points) on 4 vCPUs (AMD EPYC).", "Our DFT code, HSE06 single point (8 atoms, 54 k-points): 18 s on 16 vCPUs (AMD EPYC).", "Our DFT code, r²SCAN single point with band energies (8 atoms, 5×5×5 k-mesh, bands at 4 k-points): 9 s on 4 vCPUs (AMD EPYC).", "Our DFT code, r²SCAN DFPT Γ-point phonons, permittivity and Born charges with their ground state (8 atoms, 5×5×5 k-mesh, further k-points of its own for the field's response): 93 s on 4 vCPUs (Intel Xeon Platinum 8124M).", "pydefect, finite-size charge corrections, 11 runs: 2 s each on 4 vCPUs (Intel Xeon), summing to 22 s.", "Its runs, timed or not, include those on the perfect crystal, and the semilocal search for the defect's structures."]}}